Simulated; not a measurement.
{"material": "ZrO2 with Ce on 12.5% of the cation sites, as a (111) film at 0% biaxial strain", "series": ["ZrO2 with n Ce on cation sites, in a cell of 32 formula units, as a (111) film at 0% strain: the number n changes", "Fluorite oxides with 4 Ce on cation sites, in a cell of 32 formula units, as a (111) film at 0% strain: the host changes", "ZrO2 with 4 X on cation sites, in a cell of 32 formula units, as a (111) film at 0% strain: the element X changes", "ZrO2 with 4 Ce on cation sites, in a cell of 32 formula units, as a (111) film: the strain changes"], "method": "Plane-wave PAW DFT in our DFT code, with static nuclei, in a neutral periodic cell of 32 formula units, Zr28Ce4O64. Structures were searched with the learned potential PET-MAD, which also proposed the steps, and relaxed on r²SCAN+rVV10's forces at the k-point (¼, ¼, ¼). Values in r²SCAN, PBEsol and LDA are each relaxed again in that functional, on its own lattice, and HSE06's are single points on the r²SCAN+rVV10 structures. Energies, gaps and charges are taken on four k-points that include Γ, after a search for lower electronic states, which also tries spin in the main method, and in the others if the gap is narrow. A gap is between the last filled and the first empty level there, a defect's included. The smooth cutoff is centred at 570 eV, or 510 eV in HSE06. The film is a bulk cell with no surfaces, whose plane is held at this strain from the same composition's stress-free polar phase (positive is tensile). It can stretch and shear out of that plane. The polar phase's long axis is a, its polar and spacer layers alternate along b, and its polar axis is c. Space groups are those of the pure oxides. Each phase was tested for a plateau by relaxing its atoms further, towards 0.001 eV/Å, and then its cell if they moved, and any fall of over 0.5 meV per formula unit was kept. The cations are in one fixed quasi-random arrangement. Coordinations are Hoppe's effective ones, with their weighted bond lengths. The search for the tetragonal phase leans against forms in which Hf and Zr lose their eighth bond, and of two searches for a sevenfold phase, one that keeps it whole is preferred to one that half collapses. Each rival phase is clamped to the same plane, in the lowest of the orientations that fit it best. The polar phase has the film's named orientation, and is listed again in its own lowest one, which is the fair match for its rivals. Lattices are in the first one's axes. The orientations that are tried follow the pure phase's shape and symmetry, so with dopants or vacancies an untried one can lie lower. The other methods keep the main one's orientations, which needn't be their lowest, as the functionals differ in how far they favour a denser one. A phase that wasn't found may last in an orientation that fits less well. Two cells' levels are lined up by the mean electrostatic potential at their O atoms. There is no vibrational, surface or interface energy.", "known_errors": ["The checks against measurements give mean differences, for r²SCAN+rVV10 unless another method is named. Our marks were set beforehand. A value's is in brackets, and changes between compositions or stresses have to be within 50% of their size, with 80% going the right way.", "The polar phase's lattice constants, against measured ones of HfO2 with Ce, Y or Zr and of ZrO2: 0.6% off on 16 values (mark 1%). This met our marks.", "The HSE06 gap, against a film of Hf0.5Zr0.5O2: 6% too high on 1 value (mark 10%). This met our marks.", "The tetragonal phase's energy over the monoclinic's at 0 K, against the heats of that change in hot HfO2 and ZrO2: 28% too high on 2 values (mark 30%); the change is 98% off. This missed our marks.", "Whether the dopants with which one lab found a high remanent polarisation (Y, La, Sr, Ba, Nd, Sm and Er) favour polar over monoclinic HfO2, at 6.25%, more than those with a low one (Al, Ga, In, Mg, Co and Ni): 42 of 42 pairs go the right way. This met our marks. The order within either group wasn't tested.", "Which way HfO2's phases move with more Y, Sr, Ba, Mg or Ce, against experiment: 5 of 6 go the right way. This met our marks. The wrong one is Mg's.", "Other dopants weren't checked, nor the effects of vacancies or strain.", "VASP's r²SCAN+rVV10 differs by 6% on 23 energies (of 36 meV per formula unit on average).", "In undoped crystals, on 33 energies (of 47 meV per formula unit on average), the differences from the RPA are 6% for r²SCAN+rVV10, 33% for r²SCAN, 13% for PBEsol, 35% for LDA and 50% for HSE06.", "A doped cell's stress-free phases are searched twice, the second time harder. So a lower form may remain.", "Another quasi-random arrangement of the dopants changed 84 energies between phases by 24% on average, and 28 meV per formula unit at most."], "energy_over_the_polar_phase_meV_per_formula_unit": {"antipolar orthorhombic (Pbca)": {"r²SCAN+rVV10": -3.6, "r²SCAN": 0.4, "PBEsol": -1.1, "LDA": -2.6, "HSE06": 3.4, "methods_agree_on_the_sign": "no"}, "tetragonal (P4₂/nmc)": {"r²SCAN+rVV10": 8.9, "r²SCAN": 14.3, "PBEsol": 6.2, "LDA": -11.8, "HSE06": 16.3, "methods_agree_on_the_sign": "no"}, "best-oriented polar": {"r²SCAN+rVV10": 0.0, "r²SCAN": 0.0, "PBEsol": 0.0, "LDA": 0.0, "HSE06": 0.0, "methods_agree_on_the_sign": "too close to tell"}}, "lowest_of_these": {"r²SCAN+rVV10": "antipolar", "r²SCAN": "polar or best-oriented polar or antipolar (within 2 meV)", "PBEsol": "antipolar or polar or best-oriented polar (within 2 meV)", "LDA": "tetragonal", "HSE06": "polar or best-oriented polar (within 2 meV)"}, "changes": {"from": "ZrO2 with Ce on 12.5% of the cation sites, stress-free", "the antipolar orthorhombic (Pbca) phase's energy over that of the polar phase in the film's named orientation, in meV per formula unit": {"r²SCAN+rVV10": 1.0, "r²SCAN": 1.0, "PBEsol": 0.8, "LDA": 0.8, "HSE06": 1.5, "methods_agree_on_the_sign": "too close to tell"}, "the tetragonal (P4₂/nmc) phase's energy over that of the polar phase in the film's named orientation, in meV per formula unit": {"r²SCAN+rVV10": 1.7, "r²SCAN": 1.1, "PBEsol": 2.1, "LDA": 4.3, "HSE06": 1.5, "methods_agree_on_the_sign": "too close to tell"}, "the polar phase's gap, in eV": {"r²SCAN+rVV10": 0.0, "r²SCAN": -0.01, "PBEsol": -0.01, "LDA": 0.0, "HSE06": -0.01, "methods_agree_on_the_sign": "too close to tell"}, "the polar phase's last filled and first empty levels, in eV": {"HSE06": [0.0, -0.01]}}, "phases": {"polar orthorhombic (Pca2₁)": {"search": "PET-MAD relaxed 17 starts, of which 17 kept this phase, and r²SCAN+rVV10 refined 1.", "r²SCAN+rVV10": {"a_b_c_A": [5.302, 5.117, 5.146], "angles_deg": [89.9, 90.0, 90.0], "volume_per_cation_site_A3": 34.9, "by_element": {"Ce": {"coordination": 6.8, "bond_A": 2.273, "bader_charge_e": 2.41}, "Zr": {"coordination": 6.7, "bond_A": 2.151, "bader_charge_e": 2.69}, "O": {"coordination": 3.4, "bond_A": 2.161, "bader_charge_e": -1.33}}, "mean_anion_shifts_from_fluorite_A": {"tetragonal_along_a": 0.344, "polar_along_c": 0.262, "antipolar_along_c": 0.26}, "mean_stress_in_the_plane_GPa": 0.3, "rms_shift_from_the_pure_phase_A": 0.1}, "r²SCAN": {"a_b_c_A": [5.32, 5.127, 5.16]}, "PBEsol": {"a_b_c_A": [5.285, 5.106, 5.134], "angles_deg": [89.9, 90.0, 90.0]}, "LDA": {"a_b_c_A": [5.239, 5.073, 5.097], "angles_deg": [89.9, 90.0, 90.0]}, "gap_eV": {"r²SCAN+rVV10": 2.3, "r²SCAN": 2.26, "PBEsol": 2.02, "LDA": 2.08, "HSE06": 3.86}}, "monoclinic (P2₁/c)": {"search": "PET-MAD relaxed 18 starts, of which 18 kept this phase, and r²SCAN+rVV10 refined 2.", "not_found": "In r²SCAN+rVV10 it relaxed to a structure nearer to the tetragonal phase. It ended 0.09 Å rms from the pure tetragonal phase, with 0 atoms over 0.7 Å from its sites, and 6% of the way to the polar phase. That end lies at +14.7 meV per formula unit from the polar phase."}, "antipolar orthorhombic (Pbca)": {"search": "PET-MAD relaxed 22 starts, of which 22 kept this phase, and r²SCAN+rVV10 refined 2.", "r²SCAN+rVV10": {"a_b_c_A": [5.297, 5.102, 5.142], "angles_deg": [90.1, 90.1, 90.2], "volume_per_cation_site_A3": 34.74, "by_element": {"Ce": {"coordination": 6.8, "bond_A": 2.272, "bader_charge_e": 2.41}, "Zr": {"coordination": 6.8, "bond_A": 2.157, "bader_charge_e": 2.69}, "O": {"coordination": 3.4, "bond_A": 2.166, "bader_charge_e": -1.33}}, "mean_stress_in_the_plane_GPa": 1.2}, "r²SCAN": {"a_b_c_A": [5.309, 5.115, 5.156], "angles_deg": [90.1, 90.1, 90.2]}, "PBEsol": {"a_b_c_A": [5.281, 5.093, 5.13], "angles_deg": [90.1, 90.1, 90.2]}, "LDA": {"a_b_c_A": [5.239, 5.059, 5.092], "angles_deg": [90.1, 90.0, 90.1]}, "gap_eV": {"r²SCAN+rVV10": 2.39, "r²SCAN": 2.34, "PBEsol": 2.11, "LDA": 2.17, "HSE06": 3.95}, "last_filled_and_first_empty_levels'_shifts_from_the_polar_phase_eV": {"HSE06": [-0.11, -0.01]}}, "tetragonal (P4₂/nmc)": {"search": "PET-MAD relaxed 19 starts, of which 19 kept this phase, and r²SCAN+rVV10 refined 3.", "r²SCAN+rVV10": {"a_b_c_A": [5.247, 5.126, 5.131], "angles_deg": [90.0, 90.8, 90.5], "volume_per_cation_site_A3": 34.5, "by_element": {"Ce": {"coordination": 7.5, "bond_A": 2.295, "bader_charge_e": 2.41}, "Zr": {"coordination": 6.6, "bond_A": 2.161, "bader_charge_e": 2.69}, "O": {"coordination": 3.3, "bond_A": 2.175, "bader_charge_e": -1.33}}, "mean_stress_in_the_plane_GPa": 0.8, "rms_shift_from_the_pure_phase_A": 0.08, "share_of_Hf_and_Zr_with_eight_bonds_of_those_that_vacancies_allow": 1}, "r²SCAN": {"a_b_c_A": [5.272, 5.137, 5.142], "angles_deg": [90.0, 90.7, 90.4]}, "PBEsol": {"a_b_c_A": [5.222, 5.113, 5.119], "angles_deg": [90.0, 90.9, 90.6]}, "LDA": {"a_b_c_A": [5.161, 5.076, 5.084], "angles_deg": [90.0, 91.0, 90.8]}, "gap_eV": {"r²SCAN+rVV10": 2.61, "r²SCAN": 2.56, "PBEsol": 2.31, "LDA": 2.39, "HSE06": 4.12}, "last_filled_and_first_empty_levels'_shifts_from_the_polar_phase_eV": {"HSE06": [-0.18, 0.08]}}, "best-oriented polar": {"search": "PET-MAD relaxed 22 starts, of which 22 kept this phase, and r²SCAN+rVV10 refined 2.", "r²SCAN+rVV10": {"a_b_c_A": [5.302, 5.117, 5.146], "angles_deg": [89.9, 90.0, 90.0], "volume_per_cation_site_A3": 34.91, "by_element": {"Ce": {"coordination": 6.8, "bond_A": 2.273, "bader_charge_e": 2.41}, "Zr": {"coordination": 6.7, "bond_A": 2.151, "bader_charge_e": 2.69}, "O": {"coordination": 3.4, "bond_A": 2.161, "bader_charge_e": -1.33}}, "mean_stress_in_the_plane_GPa": 0.3}, "r²SCAN": {"a_b_c_A": [5.32, 5.127, 5.16]}, "PBEsol": {"a_b_c_A": [5.285, 5.106, 5.134], "angles_deg": [89.9, 90.0, 90.0]}, "LDA": {"a_b_c_A": [5.239, 5.073, 5.097], "angles_deg": [89.9, 90.0, 90.0]}, "gap_eV": {"r²SCAN+rVV10": 2.3, "r²SCAN": 2.26, "PBEsol": 2.02, "LDA": 2.08, "HSE06": 3.86}, "last_filled_and_first_empty_levels'_shifts_from_the_polar_phase_eV": {"HSE06": [0.0, 0.0]}}, "non-polar orthorhombic (Pbcn)": {"not_found": "It wasn't found without stress, so it wasn't tried as a film."}}, "r²SCAN+rVV10_structure_of_the_polar_phase": {"cell_A": [[10.604, 0.009, 0.011], [-0.009, 10.233, 0.011], [-0.009, 0.009, 10.293]], "fractional_positions": {"Ce": "0.0098 0.0006 0.0052; 0.2410 0.5008 0.2551; 0.5095 0.5026 0.5061; 0.4915 0.7529 0.7583", "Zr": "0.0138 0.0085 0.4984; 0.9835 0.2442 0.2518; 0.9844 0.2440 0.7501; 0.0154 0.5088 0.9971; 0.0128 0.5094 0.5035; 0.9837 0.7378 0.2511; 0.9847 0.7415 0.7459; 0.2366 0.0077 0.2519; 0.2309 0.0117 0.7475; 0.2642 0.2388 0.9933; 0.2639 0.2381 0.4995; 0.2338 0.5105 0.7496; 0.2643 0.7399 0.0043; 0.2634 0.7487 0.5024; 0.5180 0.0103 0.9997; 0.5161 0.0131 0.4943; 0.4841 0.2377 0.2420; 0.4851 0.2386 0.7503; 0.5143 0.5034 0.0014; 0.4873 0.7461 0.2506; 0.7355 0.0089 0.2495; 0.7365 0.0121 0.7452; 0.7652 0.2453 0.0009; 0.7679 0.2421 0.4978; 0.7342 0.5098 0.2490; 0.7392 0.5055 0.7521; 0.7641 0.7371 0.9983; 0.7652 0.7438 0.4978", "O": "0.1381 0.1434 0.1278; 0.1146 0.1452 0.3757; 0.1330 0.1453 0.6243; 0.1186 0.1478 0.8710; 0.0646 0.4045 0.1723; 0.1747 0.4062 0.4414; 0.0674 0.4113 0.6831; 0.1829 0.4084 0.9276; 0.1281 0.6482 0.1230; 0.1112 0.6459 0.3805; 0.1332 0.6459 0.6262; 0.1141 0.6418 0.8736; 0.0722 0.9060 0.1933; 0.1832 0.9151 0.4341; 0.0648 0.9106 0.6773; 0.1836 0.9022 0.9212; 0.3854 0.1015 0.1218; 0.3662 0.1081 0.3722; 0.3845 0.1119 0.6208; 0.3660 0.1046 0.8710; 0.3236 0.3342 0.1613; 0.4145 0.3453 0.4031; 0.3255 0.3492 0.6675; 0.4324 0.3391 0.9234; 0.3924 0.6132 0.1245; 0.3650 0.6236 0.3775; 0.3740 0.6131 0.6297; 0.3626 0.6045 0.8816; 0.3161 0.8407 0.1833; 0.4337 0.8485 0.4280; 0.3159 0.8525 0.6732; 0.4270 0.8451 0.9433; 0.6349 0.1421 0.1224; 0.6150 0.1453 0.3714; 0.6365 0.1508 0.6227; 0.6148 0.1412 0.8738; 0.5670 0.4076 0.1765; 0.6826 0.4036 0.4222; 0.5739 0.4056 0.6917; 0.6835 0.4067 0.9314; 0.6366 0.6432 0.1271; 0.6201 0.6502 0.3735; 0.6441 0.6400 0.6273; 0.6202 0.6339 0.8823; 0.5719 0.9095 0.1758; 0.6836 0.9110 0.4238; 0.5713 0.9229 0.6684; 0.6750 0.8989 0.9149; 0.8797 0.1154 0.1315; 0.8653 0.1072 0.3766; 0.8859 0.1091 0.6248; 0.8588 0.1136 0.8723; 0.8171 0.3453 0.1775; 0.9317 0.3439 0.4259; 0.8217 0.3449 0.6724; 0.9321 0.3424 0.9262; 0.8833 0.6072 0.1247; 0.8646 0.6074 0.3751; 0.8860 0.6096 0.6253; 0.8664 0.6028 0.8754; 0.8249 0.8501 0.1658; 0.9310 0.8428 0.4257; 0.8170 0.8449 0.6729; 0.9251 0.8328 0.9179"}}, "run_times": ["one phase's search with PET-MAD, and its r²SCAN+rVV10 relaxations in our DFT code, 5 runs (96 atoms): 202 to 486 s each on 4 vCPUs (AMD EPYC).", "one phase's search with PET-MAD, and its r²SCAN+rVV10 relaxations in our DFT code, 5 runs (96 atoms): 150 to 387 s each on 8 vCPUs (AMD EPYC).", "tighter r²SCAN+rVV10 relaxations of the phases in our DFT code, 5 runs (96 atoms): 51 to 84 s each on 8 vCPUs (AMD EPYC, AMD EPYC 9755, Intel Xeon 6975P-C).", "one phase's r²SCAN+rVV10 relaxations in our DFT code as a clamped film, with starts and steps from PET-MAD, 5 runs (96 atoms): 145 to 633 s each on 8 vCPUs (AMD EPYC, AMD EPYC 9755, Intel Xeon).", "r²SCAN+rVV10 single points in our DFT code, with a search for lower electronic states and Bader charges (96 atoms): 2,000 s on 8 vCPUs (AMD EPYC 9755).", "the phases, bands and saddle relaxed again in r²SCAN, in our DFT code, with steps from PET-MAD (96 atoms): 1,760 s on 8 vCPUs (AMD EPYC 9755).", "tighter r²SCAN relaxations of the phases in our DFT code (96 atoms): 306 s on 8 vCPUs (AMD EPYC 9755).", "r²SCAN single points in our DFT code, with a search for lower electronic states (96 atoms): 937 s on 8 vCPUs (AMD EPYC 9755).", "the phases, bands and saddle relaxed again in PBEsol, in our DFT code, with steps from PET-MAD (96 atoms): 1,168 s on 8 vCPUs (AMD EPYC 9755).", "tighter PBEsol relaxations of the phases in our DFT code (96 atoms): 159 s on 8 vCPUs (AMD EPYC 9755).", "PBEsol single points in our DFT code, with a search for lower electronic states (96 atoms): 371 s on 8 vCPUs (AMD EPYC 9755).", "the phases, bands and saddle relaxed again in LDA, in our DFT code, with steps from PET-MAD (96 atoms): 1,874 s on 8 vCPUs (AMD EPYC 9755).", "tighter LDA relaxations of the phases in our DFT code (96 atoms): 162 s on 8 vCPUs (AMD EPYC 9755).", "LDA single points in our DFT code, with a search for lower electronic states (96 atoms): 390 s on 8 vCPUs (AMD EPYC 9755).", "HSE06 single points in our DFT code, with a search for lower electronic states (96 atoms): 83 s on one H100."]}